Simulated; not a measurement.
{"formula": "K5CoO2Se", "space_group": "P4/mmm", "property": "band gap", "method": {"name": "HSE06, without phonons or spin–orbit coupling", "program": "dft", "known_error": "In our tests on 44 magnetic insulators of 3d metals, HSE06 missed the measured gap, mostly an edge of absorption, by 0.7 eV on average, and was usually too wide."}, "notes": ["Whether the gap is direct is judged in the zone of the magnetic cell, which is twice as large as the crystal's primitive cell and folds its bands.", "The remaining notes are on the crystal's structure and ground state.", "r²SCAN+rVV10 can choose the wrong magnetic order, or give one to a crystal that really has none."], "values": {"band_gap_eV": 2.31, "gap_type": "direct", "least_direct_gap_eV": 2.31}, "structure": {"cell": {"a": 5.258, "c": 8.688}, "sites": [["K", "1a", 0, 0, 0], ["K", "4i", 0, 0.5, 0.2625], ["Co", "1b", 0, 0, 0.5], ["O", "2g", 0, 0, 0.3003], ["Se", "1c", 0.5, 0.5, 0]], "relaxed_in": "r²SCAN+rVV10", "starting_structure": "a calculated one, made by putting other elements into a structure from the Materials Project or the Crystallography Open Database and relaxing it with the learned potential PET-OMat"}, "ground_state": {"method": "r²SCAN+rVV10", "program": "dft", "energy_above_hull_meV_per_atom": 0, "band_gap_eV": 0.78, "magnetic_order": "antiferromagnetic"}, "run_times": {"this_property": ["HSE06 single point with band energies (18 atoms, 16 k-points, bands at 2 k-points, spin-polarised): 38 s on 16 vCPUs (AMD EPYC)."]}}